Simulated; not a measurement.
{"material": "Im-3m W(110) on I4/mcm Mo₂B(001)", "family": "joints between two conductors", "design": {"substrate": "Mo2B", "film": "W", "fit": 1}, "method": "One abrupt interface between two stoichiometric slabs in vacuum, at 0 K, with the film strained to the substrate. Indices are on the axes of each space group's standard setting. Each crystal was relaxed beforehand in r²SCAN+rVV10 in VASP. The learned potential PET-MAD ranked its faces and endings, and with D3 chose the arrangement, and but for magnetic metals and some other magnets set the film's thinning and inner displacements and each slab's far face, which DFT holds as they are. r²SCAN+rVV10 in our DFT code (PAW, 480 eV, dipole correction) relaxed up to 6 Å on each side of the interface, and the same atoms of each slab alone, for up to three pairs of endings. The values are those of the pair with the highest work of separation less the cost of its two cuts, which is the potential's less what the bare slabs gain in DFT.", "check_against_measurements": {"summary": "The works were compared with published values for 30 pairs. The 6 pairs of solid elements, whose values rest on estimated surface energies, were 0.27 J/m² off (root mean square), but the 24 of a metal on a carbide, nitride or boride, mostly measured as liquid drops and then raised by 28% (the median by which the solid metals' calculated surface energies exceed their liquids' measured surface tensions), were 1.3 J/m² too high on average, and their differences hardly beat predicting none (1.15 against 1.26 J/m²). The work functions of 41 faces, nearly all of elements, were 0.31 eV off, and 0.11 eV too low on average. Works between other compounds, and the distance, are unchecked. About a fifth of the library was added after this comparison: most of its magnets, ordered alloys and semimetals, every crystal of over 24 atoms, and those with Pr, Nd or a noble gas.", "properties": {"work of separation": {"bar": "missed, with an error in a change of 1.18 J/m², against a bar of 0.45 and 1.44 for predicting no change", "least_change_taken_as_resolved": "1.45 J/m²"}, "contact potential": {"bar": "missed, with an error in a change of 0.41 eV, against a bar of 0.30 and 0.82 for predicting no change", "least_change_taken_as_resolved": "0.45 eV"}}}, "warnings": ["Nothing tests how far the two crystals would react in time, or whether this interface could be grown. Other faces, endings or oxygen contents can give very different values."], "substrate": {"formula": "Mo2B", "space_group": "I4/mcm", "lattice_lengths_A": [5.533, 5.533, 4.753], "face": "(001)", "cells_in_the_ending": 1, "outer_planes_before_relaxing": "B, Mo₄ at 1.2 Å, B₂ at 2.4 Å (the cut goes through a plane of B₂, and leaves it partly filled, with B)", "on_the_relaxed_bare_face": "each element's outermost atom lies at a depth of 0.0 Å for B and 0.7 Å for Mo", "bare_work_function_eV": 5.03}, "film": {"formula": "W", "space_group": "Im-3m", "lattice_lengths_A": [3.159, 3.159, 3.159], "face": "(110)", "cells_in_the_ending": 1, "outer_planes_before_relaxing": "W, W at 2.2 Å", "note": "The lattice lengths are the unstrained crystal's, and the bare levels the strained film's.", "bare_work_function_eV": 5.04}, "fit": "9 cells of W(110) on 2 of Mo₂B(001), with [1-1-1] along [1-10], in 61.2 Å² and 114 atoms; the film is strained by +1.1% and −4.7% in the plane and +1.5% along its normal", "values": {"work_of_separation_J_per_m2": 6.31, "shortest_distance_across_A": 2.2, "contact_potential_eV": 0.01}, "standard_errors": {}, "definitions": {"work_of_separation_J_per_m2": "The energy to part the interface into two relaxed slabs, with the film still strained.", "shortest_distance_across_A": "The shortest distance between an atom of the substrate and one of the film.", "contact_potential_eV": "The film's work function less the substrate's, on the bare faces that join."}, "search": ["the learned potential PET-MAD, with D3's dispersion, relaxed 32 placings of 3 pairs of endings, and has a work of separation of 6.55 J/m² for this one", "Mo₂B ends, before relaxing and in one cell of its face, in B, Mo₄ at 1.2 Å, B₂ at 2.4 Å (the cut goes through a plane of B₂, and leaves it partly filled, with B)"], "other_endings": ["in the same DFT with Mo₂B ending in Mo₄, B₂ at 1.2 Å, Mo₄ at 2.4 Å, which ranks 0.27 J/m² behind: contact potential +0.09 eV and work of separation 6.04 J/m², with a bare work function of 4.95 eV for Mo₂B and W–Mo nearest across (its joined cell's furthest atom, of Mo, moved 0.15 Å)", "in the same DFT with Mo₂B ending in B₂, Mo₄ at 1.2 Å, B₂ at 2.4 Å, which ranks 0.67 J/m² behind: contact potential −0.10 eV and work of separation 5.65 J/m², with a bare work function of 5.14 eV for Mo₂B and W–B nearest across (its joined cell's furthest atom, of B, moved 0.74 Å)"], "bonding": "shortest distance across 2.20 Å (W–B, the film's atom first); contacts within 1.17 times their covalent radii and 0.7 Å of both atoms' shortest: W–B 9.8 per nm² at 2.20–2.43 Å, W–Mo 35.9 per nm² at 2.70–3.41 Å", "structure": {"cell_A": [[5.533, 5.533, 0.0], [-5.533, 5.533, 0.0], [0.0, 0.0, 38.4]], "symbols": "B Mo Mo Mo Mo B B Mo Mo Mo Mo B B Mo Mo Mo Mo B B Mo Mo Mo Mo B B Mo Mo Mo Mo B B Mo Mo Mo Mo B B Mo Mo Mo Mo B B Mo Mo Mo Mo B B Mo Mo Mo Mo B B Mo Mo Mo Mo B W W W W W W W W W W W W W W W W W W W W W W W W W W W W W W W W W W W W W W W W W W W W W W W W W W W W W W", "substrate_atoms": 60, "positions_from_the_learned_potential_A": [[-2.77, 8.3, 7.32], [-3.74, 6.48, 8.03], [3.74, 4.59, 8.03], [-0.95, 7.33, 8.03], [0.94, 3.74, 8.03], [5.53, 5.53, 9.22], [-2.77, 8.3, 9.1], [-0.96, 9.23, 10.35], [0.96, 1.84, 10.35], [1.83, 4.57, 10.35], [-1.83, 6.49, 10.35], [-2.77, 8.3, 11.61], [-5.53, 5.53, 11.49], [-3.71, 6.47, 12.74], [3.71, 4.59, 12.74], [-0.94, 7.36, 12.74], [0.94, 3.71, 12.74], [0.01, 11.05, 14.06], [-2.76, 8.3, 13.79], [-0.97, 9.19, 15.12], [0.97, 1.87, 15.08], [1.87, 4.57, 15.08], [-1.88, 6.51, 15.12], [2.77, 2.8, 16.44], [0.01, 11.03, 16.09], [-3.8, 6.51, 17.45], [3.79, 4.67, 17.48], [-0.95, 7.31, 17.55], [0.86, 3.82, 17.36], [2.7, 2.89, 18.27], [2.77, 8.3, 7.32], [1.79, 6.48, 8.03], [-1.79, 4.59, 8.03], [-0.95, 1.79, 8.03], [0.94, 9.27, 8.03], [-0.0, 5.53, 9.22], [2.77, 8.3, 9.1], [-0.96, 3.7, 10.35], [0.96, 7.37, 10.35], [-3.7, 4.57, 10.35], [3.7, 6.49, 10.35], [2.77, 8.3, 11.61], [0.0, 5.53, 11.49], [1.83, 6.47, 12.74], [-1.83, 4.59, 12.74], [-0.94, 1.83, 12.74], [0.94, 9.24, 12.74], [-0.01, 5.55, 14.06], [2.76, 8.3, 13.79], [-0.97, 3.66, 15.08], [0.97, 7.41, 15.12], [-3.66, 4.55, 15.12], [3.66, 6.49, 15.08], [2.77, 8.26, 16.44], [-0.01, 5.57, 16.09], [1.74, 6.4, 17.48], [-1.74, 4.56, 17.45], [-0.86, 1.71, 17.37], [0.95, 9.29, 17.55], [2.83, 8.18, 18.27], [-0.31, 4.31, 31.08], [-0.62, 5.85, 28.9], [-0.31, 4.31, 26.64], [-0.61, 5.84, 24.38], [-0.29, 4.3, 22.1], [-0.56, 5.77, 19.8], [2.15, 3.08, 31.08], [1.84, 4.62, 28.9], [2.15, 3.08, 26.64], [1.84, 4.61, 24.37], [2.15, 3.07, 22.12], [1.89, 4.57, 19.82], [-2.16, 2.46, 31.08], [-2.46, 4.0, 28.9], [-2.16, 2.47, 26.64], [-2.46, 4.0, 24.38], [-2.16, 2.47, 22.12], [-2.53, 4.04, 19.95], [0.3, 1.23, 31.08], [-0.0, 2.77, 28.9], [0.3, 1.24, 26.64], [-0.0, 2.77, 24.37], [0.29, 1.24, 22.1], [-0.0, 2.77, 19.78], [-2.77, 5.54, 31.08], [-3.08, 7.08, 28.9], [-2.77, 5.54, 26.64], [-3.08, 7.07, 24.38], [-2.77, 5.54, 22.15], [-3.01, 7.03, 19.95], [1.53, 6.15, 31.08], [1.23, 7.69, 28.9], [1.53, 6.15, 26.64], [1.23, 7.69, 24.38], [1.54, 6.15, 22.11], [1.2, 7.69, 19.85], [3.99, 4.92, 31.08], [3.69, 6.46, 28.9], [3.99, 4.93, 26.64], [3.68, 6.46, 24.37], [3.99, 4.92, 22.11], [3.64, 6.5, 19.82], [0.92, 9.22, 31.08], [-4.92, 5.23, 28.9], [0.92, 9.23, 26.64], [-4.93, 5.23, 24.38], [0.9, 9.24, 22.13], [-4.98, 5.3, 19.8], [-0.93, 7.38, 31.08], [-1.23, 8.92, 28.9], [-0.93, 7.38, 26.64], [-1.23, 8.92, 24.38], [-0.9, 7.37, 22.12], [-1.2, 8.91, 19.85]], "relaxed_positions_A": [[-2.77, 8.3, 7.32], [-3.74, 6.48, 8.03], [3.74, 4.59, 8.03], [-0.95, 7.33, 8.03], [0.94, 3.74, 8.03], [5.53, 5.53, 9.22], [-2.77, 8.3, 9.1], [-0.96, 9.23, 10.35], [0.96, 1.84, 10.35], [1.83, 4.57, 10.35], [-1.83, 6.49, 10.35], [-2.77, 8.3, 11.61], [-5.53, 5.53, 11.49], [-3.71, 6.47, 12.74], [3.71, 4.59, 12.74], [-0.94, 7.36, 12.74], [0.94, 3.71, 12.74], [0.0, 11.05, 14.07], [-2.76, 8.3, 13.8], [-0.97, 9.18, 15.13], [0.97, 1.87, 15.1], [1.87, 4.57, 15.1], [-1.89, 6.52, 15.12], [2.75, 2.81, 16.48], [0.02, 11.02, 16.12], [-3.76, 6.46, 17.47], [3.78, 4.69, 17.53], [-0.95, 7.32, 17.57], [0.84, 3.83, 17.41], [2.7, 2.89, 18.31], [2.77, 8.3, 7.32], [1.79, 6.48, 8.03], [-1.79, 4.59, 8.03], [-0.95, 1.79, 8.03], [0.94, 9.27, 8.03], [-0.0, 5.53, 9.22], [2.77, 8.3, 9.1], [-0.96, 3.7, 10.35], [0.96, 7.37, 10.35], [-3.7, 4.57, 10.35], [3.7, 6.49, 10.35], [2.77, 8.3, 11.61], [0.0, 5.53, 11.49], [1.83, 6.47, 12.74], [-1.83, 4.59, 12.74], [-0.94, 1.83, 12.74], [0.94, 9.24, 12.74], [-0.0, 5.55, 14.07], [2.76, 8.3, 13.8], [-0.97, 3.66, 15.1], [0.97, 7.42, 15.13], [-3.65, 4.55, 15.12], [3.67, 6.49, 15.1], [2.78, 8.26, 16.48], [-0.02, 5.58, 16.12], [1.75, 6.38, 17.53], [-1.77, 4.61, 17.47], [-0.84, 1.7, 17.41], [0.95, 9.28, 17.57], [2.84, 8.17, 18.31], [-0.31, 4.3, 31.13], [-0.62, 5.84, 28.95], [-0.31, 4.3, 26.69], [-0.61, 5.84, 24.43], [-0.3, 4.3, 22.15], [-0.56, 5.78, 19.83], [2.15, 3.07, 31.13], [1.84, 4.61, 28.95], [2.15, 3.08, 26.69], [1.84, 4.61, 24.43], [2.15, 3.07, 22.17], [1.88, 4.57, 19.88], [-2.15, 2.46, 31.13], [-2.46, 4.0, 28.95], [-2.15, 2.46, 26.69], [-2.46, 4.0, 24.44], [-2.16, 2.46, 22.17], [-2.52, 4.04, 20.0], [0.31, 1.23, 31.13], [-0.0, 2.77, 28.95], [0.31, 1.23, 26.69], [-0.0, 2.77, 24.43], [0.3, 1.23, 22.15], [-0.0, 2.77, 19.85], [-2.77, 5.53, 31.13], [-3.08, 7.07, 28.95], [-2.77, 5.53, 26.69], [-3.08, 7.07, 24.44], [-2.77, 5.53, 22.21], [-3.02, 7.03, 20.0], [1.54, 6.15, 31.13], [1.23, 7.68, 28.95], [1.54, 6.15, 26.69], [1.23, 7.69, 24.44], [1.54, 6.15, 22.16], [1.2, 7.69, 19.91], [3.99, 4.92, 31.13], [3.69, 6.45, 28.95], [3.99, 4.92, 26.69], [3.69, 6.46, 24.43], [3.99, 4.92, 22.16], [3.65, 6.5, 19.88], [0.92, 9.22, 31.13], [-4.92, 5.23, 28.95], [0.92, 9.22, 26.69], [-4.92, 5.23, 24.43], [0.9, 9.23, 22.17], [-4.98, 5.29, 19.83], [-0.92, 7.37, 31.13], [-1.23, 8.91, 28.95], [-0.92, 7.38, 26.69], [-1.23, 8.92, 24.44], [-0.9, 7.37, 22.17], [-1.2, 8.91, 19.91]], "largest_force_eV_per_A": 0.027}, "run_times": ["structure search with the learned potential PET-MAD and D3 (114 atoms): 195 s on 16 vCPUs (AMD EPYC).", "r²SCAN+rVV10 relaxation of a slab in our DFT code, 7 runs (54 to 114 atoms): 19 to 197 s each on 16 vCPUs (Intel Xeon).", "r²SCAN+rVV10 single point of a slab in our DFT code, 7 runs (54 to 114 atoms): 18 to 207 s each on 16 vCPUs (AMD EPYC, Intel Xeon)."]}